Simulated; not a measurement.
{"formula": "GaAl7O12", "space_group": "R-3", "property": "effective masses", "method": {"name": "r²SCAN without spin–orbit coupling or phonons, as the bare bands' conductivity masses, averaged over each edge's carriers at 300 K", "program": "The DFT code and BoltzTraP2 26.3.1", "known_error": "We have no test on bands as narrow as its holes', whose masses depend strongly on the functional, and whose real carriers often hop as small polarons, while in our tests the electrons' masses of 12 semiconductors were 8% off HSE06's."}, "notes": ["A carrier's mass is the harmonic mean over directions.", "The distance to the next band is the least at one k-point, among the states within 0.1 eV of the edge.", "The calculated cell is nearly 4 copies of a smaller one. That folds the bands, so the next band can be the same one, brought from another wavevector.", "The remaining notes are on the crystal's structure and ground state.", "The gap in r²SCAN is typically 20 to 30% too narrow, by our tests."], "structure": {"cell": {"a": 9.575, "c": 13.056}, "sites": [["Ga", "6c", 0, 0, 0.1435], ["Al", "6c", 0, 0, 0.3511], ["Al", "18f", 0.0017, 0.5011, 0.1475], ["Al", "18f", 0.0024, 0.5004, 0.3514], ["O", "18f", 0.0005, 0.347, 0.7513], ["O", "18f", 0.0025, 0.1565, 0.2523], ["O", "18f", 0.0138, 0.179, 0.5833], ["O", "18f", 0.0139, 0.8276, 0.0815]], "relaxed_in": "r²SCAN", "starting_structure": "an ordered model of a disordered alloy, made by putting other elements into a structure from the Materials Project or the Crystallography Open Database and relaxing it with the learned potential PET-OMat"}, "values": {"electron_mass_mₑ": 0.43, "electron_masses_by_direction_mₑ": {"in the ab plane": 0.42, "along c": 0.45}, "electron_density_of_states_mass_mₑ": 0.42, "effective_density_of_conduction_states_at_300_K_per_cm3": 6.9e+18, "distance_to_the_next_conduction_band_eV": 1.82, "hole_mass_mₑ": 4.2, "hole_masses_by_direction_mₑ": {"in the ab plane": 4.4, "along c": 4.0}, "hole_density_of_states_mass_mₑ": 10, "effective_density_of_valence_states_at_300_K_per_cm3": 8.2e+20, "distance_to_the_next_valence_band_eV": 0.0}, "ground_state": {"method": "r²SCAN", "program": "dft", "energy_above_hull_meV_per_atom": 8, "magnetic_order": "none"}, "run_times": {"this_property": ["r²SCAN single point with band energies, 6 runs (40 atoms, 32 k-points): from 7 s (bands at 8 k-points) to 42 s (bands at 320 k-points) on 16 vCPUs (AMD EPYC), summing to 2.4 min.", "r²SCAN single point with band energies (40 atoms, 32 k-points, bands at 1 k-point): 7 s on 4 vCPUs (AMD EPYC).", "BoltzTraP2, band interpolation and Boltzmann transport (40 atoms, 11 bands, 501 irreducible k-points): 31 s on 4 vCPUs (AMD EPYC).", "Together these used 41 vCPU-minutes."]}}